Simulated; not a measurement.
{"formula": "Mn2IrS6", "space_group": "P-1", "property": "magnetic ground state among collinear orders", "method": {"name": "r²SCAN+rVV10", "program": "dft", "known_error": "On insulators without a U in our tests, it told rightly whether a magnet has a net moment or is an antiferromagnet in 124 of 135, missed measured ordered moments by 0.4 μB on average, and gave an order to 9 of 22 that really have none. Its competing phases and elements may have used any of our builds. Put on one zero, their energies agreed within 0.13 meV per atom in nine of ten, but about one magnetic run in fifty ended in another state."}, "notes": ["The moments are spins alone, and a site's is that within a sphere whose radius is about 0.4 of its atom's shortest bond.", "A label such as Mn2 counts that element's sites, in the structure's order.", "The values with spin–orbit coupling rest on a further run, with no atom moved and the spins started along c. All the others leave it out."], "caution": "Some of these results are doubtful; see the notes after them.", "values": {"magnetic_order": "antiferromagnetic", "kind_of_order_is_decided_in_this_method": true, "net_moment_μB_per_formula_unit": 0.0, "site_moments_μB": {"Mn2": [2.95, -2.95], "Mn1": [2.87, -2.87], "S6": [0.09, -0.09], "S5": [0.1, -0.1], "S1": [0.05, -0.05], "S4": [0.07, -0.07]}, "with_spin_orbit": {"sizes_of_spin_moments_μB": {"Mn": 2.91}}, "without_it_on_the_same_k_points": {"sizes_of_spin_moments_μB": {"Mn": 2.91}}, "list_of_orders_from_another_structure_or_filling": [{"order": "parallel spins on Mn with Ir opposed", "energy_meV_per_magnetic_atom": 0}, {"order": "spins opposed in none of the Mn–Mn pairs at 3.27 Å, all at 3.28 Å and all at 6.03 Å", "energy_meV_per_magnetic_atom": 6.0}, {"order": "spins opposed in none of the Mn–Mn pairs at 3.27 Å, none at 3.28 Å and all at 6.03 Å", "energy_meV_per_magnetic_atom": 6.3}, {"order": "the ground state's order (spins opposed in half of the Mn–Mn pairs at 3.27 Å, 1/4 at 3.28 Å and 1/3 at 6.03 Å)", "energy_meV_per_magnetic_atom": 8.2}, {"order": "spins opposed in all of the Mn–Mn pairs at 3.27 Å, half at 3.28 Å and 1/3 at 6.03 Å", "energy_meV_per_magnetic_atom": 17.2}]}, "structure": {"cell": {"a": 6.533, "b": 7.678, "c": 7.791, "alpha": 97.86, "beta": 102.36, "gamma": 115.08}, "sites": [["Mn", "2i", 0.234, 0.1549, 0.1531], ["Mn", "2i", 0.2485, 0.8302, 0.8364], ["Ir", "2i", 0.2822, 0.4987, 0.4991], ["S", "2i", 0.116, 0.7234, 0.5156], ["S", "2i", 0.1269, 0.4064, 0.1723], ["S", "2i", 0.1281, 0.0759, 0.8365], ["S", "2i", 0.3597, 0.2288, 0.4737], ["S", "2i", 0.378, 0.9244, 0.1532], ["S", "2i", 0.391, 0.5975, 0.8235]], "relaxed_in": "r²SCAN+rVV10", "starting_structure": "a calculated one from the Alexandria database"}, "ground_state": {"method": "r²SCAN+rVV10", "program": "dft", "energy_above_hull_meV_per_atom": 64}, "notes_on_the_results": {"notes": ["By their coarse meshes of k-points, the list's energies can be several meV off.", "The runs in the list of orders had another structure, spin state or filling of the orbitals than the ground state, so their energies don't measure the coupling of its spins.", "The crystal's relaxation began in space group C2/m with 9 atoms in the primitive cell, and didn't keep that symmetry.", "Spins are opposed in all of the Mn1–Mn1 pairs at 3.14 Å and in all of the Mn1–Mn2 pairs at 3.22 Å. The spins form (100) layers 2.7 to 2.9 Å apart, two up and two down.", "This is the lowest state found from 27 collinear starts. The list's distances and energies, per Mn, are from rougher runs with fewer k-points, on one structure from earlier in the search, far from the final one. With the two compared states relaxed and with the full k-points, this state lies 23 meV per Mn below parallel spins. The list leaves out further states, from +8.5 up.", "This order ends lower than in the list, after a relaxation that shifts atoms by up to 0.22 Å.", "Parallel spins gain 61 meV per Mn by a distortion that changes the crystal's symmetry, to which an opposed order led, and the comparison allows for that.", "The ground state's band edges weren't searched for again with spin–orbit coupling, so its gap with that may be too wide.", "Calculated moments can open a gap as narrow as this crystal's in one that is really a metal, as r²SCAN's do in TaSe₂, though a real gap may also be wider."]}}